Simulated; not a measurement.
{"material": "Ru on AlN(000-1)", "family": "contacts to nitride semiconductors", "design": {"semiconductor": "AlN", "face": "(000-1)", "contact": "Ru"}, "name": "Ru on AlN(000-1)", "semiconductor": "AlN", "semiconductor_face": "(000-1)", "contact": "Ru", "contact_structure": "hcp", "contact_space_group": "P6_3/mmc", "spin": "none, so any magnetic order is left out", "terminating_element": null, "segregated_element": null, "method": "Periodic cells of alternating semiconductor and contact, each with two interfaces and its own orientation of the contact, which takes the strain. The learned potential PET-MAD chose each cell's endings and arrangement. Our DFT code then relaxed all but the semiconductor's middle in r²SCAN (PAW, 480 eV). A barrier joins r²SCAN's Fermi level to the bulk's HSE06 band edges through the electrostatic potential in that middle, with spin–orbit coupling in the valence edge. It is the named face's, and the interface energy is the mean of that face's and the opposite one's. The interface energy is against the bulk semiconductor and the strained contact, whose strain energy is the learned potential's, at the chemical potentials given, which are in the middle of any range that is left free, and against the pure element for any added atoms. That with no reservoir has each cell at the potentials that favour it least, of those that the two crystals allow. A relaxation has settled once its forces are under 0.12 eV/Å and the next step promises under 0.03 eV, or once they are under 0.35 eV/Å and two steps have gained under 0.03 eV.", "check_against_measurements": {"summary": "This method failed its comparison with measurements on such contacts. Against published electron barriers of 13 contacts on GaN and AlN, it was 1.16 eV off (root mean square), though studies of n-type and p-type layers differ by more than that among themselves. Within one study, the difference between two contacts was 1.00 eV off, which is worse than the 0.42 eV of predicting none. AlGaN₂, BN, most compounds and interface energies are unchecked. That comparison came before the search was made to favour stoichiometric faces, and a rerun of most of its cases was still worse than predicting none. The calculated gaps of GaN and AlN are 3.15 and 5.61 eV, against a measured 3.43 (Liu et al., MRS Proceedings) and 6.02 (Physical Review B 82, 075208, 2010). So these values are this method's, and aren't known to be a real contact's.", "properties": {}}, "notes": ["on this polar face the barrier is rough, as the potential's slope in the semiconductor's middle is followed in a straight line to the face", "every interface is clean and at 0 K; the search lets the outer 3 to 4 Å of each crystal mix, which for a reactive metal can take up most or all of the contact, as that may be only 11 Å thick", "the search is short and can miss the lowest arrangement, and the barriers have no image lowering or band bending", "the k-mesh is shifted to leave out the zone's centre, so states at a band's very edge aren't sampled; a negative barrier means that the Fermi level lies in the band, and its size is rough", "VASP supplied the band edges' small steps from the k-mesh to the true extrema, and the spin–orbit shift", "in choosing the cells, any more or less N than a stoichiometric face has was priced at whichever end of the semiconductor's range of chemical potentials favours it least", "the search could add or remove outer atoms, so the element that meets the contact needn't be the one that usually ends this face"], "electron_barrier_eV": 3.12, "hole_barrier_eV": 2.49, "hse06_band_gap_eV": 5.61, "interface_energy_J_per_m2": 2.92, "interface_energy_with_no_reservoir_J_per_m2": 2.92, "values_are": "means over the cells", "cells_without_a_result": 0, "barrier_standard_error_eV": 0.19, "barrier_standard_error_is": "from the 0.27 eV by which such a contact's cells usually scatter", "chemical_potentials_against_the_elements_eV": {"Al": -1.63, "N": -1.63, "Ru": 0.0}, "cells": [{"contact_face": "(0001)", "contact_strains_percent": [-0.5, -0.5], "area_angstrom2": 25.1, "formula": "Al27N27Ru32", "electron_barrier_eV": 3.21, "hole_barrier_eV": 2.4, "interface_energy_J_per_m2": 2.9, "rough_electron_barrier_at_the_opposite_face_eV": 3.37, "k_mesh": [6, 6, 1], "largest_force_eV_per_angstrom": 0.093, "relaxation_settled": true, "thickest_mixed_layer_angstrom": 0.0, "contact_atoms": 32, "contact_atoms_over_3.6_angstrom_from_the_semiconductors": 24, "structure_from_the_learned_potential": {"lattice_angstrom": [[4.659, 2.69, 0.0], [-4.659, 2.69, 0.0], [3.43, -0.196, 39.924]], "species": ["Ru", "Ru", "Ru", "Ru", "Ru", "Ru", "Ru", "Ru", "Al", "Al", "Al", "N", "N", "N", "Al", "Al", "Al", "N", "N", "N", "Al", "Al", "Al", "N", "N", "N", "Al", "Al", "Al", "N", "N", "N", "Al", "Al", "Al", "N", "N", "N", "Al", "Al", "Al", "N", "N", "N", "Al", "Al", "Al", "N", "N", "N", "Al", "Al", "Al", "N", "N", "N", "Al", "Al", "Al", "N", "N", "N", "Ru", "Ru", "Ru", "Ru", "Ru", "Ru", "Ru", "Ru", "Ru", "Ru", "Ru", "Ru", "Ru", "Ru", "Ru", "Ru", "Ru", "Ru", "Ru", "Ru", "Ru", "Ru", "Ru", "Ru"], "cartesian_positions_angstrom": [[-3.988, 3.11, -14.837], [0.734, 3.109, -14.838], [-1.626, 4.472, -14.835], [-1.624, 1.824, -14.835], [2.288, 3.137, -12.746], [-2.42, 3.15, -12.729], [-0.08, 4.437, -12.734], [-0.068, 1.786, -12.715], [0.001, 0.027, -10.294], [-1.53, 2.673, -10.296], [1.528, 2.677, -10.284], [-0.003, 3.598, -9.669], [-3.095, 3.577, -9.671], [3.095, 3.58, -9.669], [-0.002, 3.59, -7.751], [-3.103, 3.583, -7.751], [3.103, 3.585, -7.751], [1.55, 2.688, -7.179], [-4.659, 2.692, -7.177], [-1.552, 2.688, -7.176], [-1.552, 2.689, -5.267], [0.0, 0.0, -5.267], [1.553, 2.689, -5.268], [1.553, 0.896, -4.686], [-1.554, 0.896, -4.686], [0.0, 3.586, -4.686], [1.553, 0.897, -2.781], [-1.553, 0.897, -2.781], [0.0, 3.586, -2.781], [-1.553, 2.69, -2.193], [0.0, 0.0, -2.193], [1.553, 2.69, -2.193], [-1.553, 2.69, -0.294], [0.0, 0.0, -0.294], [1.553, 2.69, -0.294], [1.553, 0.897, 0.294], [-1.553, 0.897, 0.294], [0.0, 3.586, 0.294], [1.553, 0.897, 2.193], [-1.553, 0.897, 2.193], [0.0, 3.586, 2.193], [-1.553, 2.69, 2.781], [0.0, 0.0, 2.781], [1.553, 2.69, 2.781], [-1.552, 2.69, 4.678], [0.003, -0.001, 4.676], [1.553, 2.689, 4.678], [1.553, 0.896, 5.28], [-1.551, 0.895, 5.269], [0.0, 3.587, 5.277], [3.109, 3.584, 7.16], [-0.001, 3.585, 7.173], [1.555, 0.898, 7.178], [1.559, 2.699, 7.763], [-1.553, 2.678, 7.766], [4.656, 2.689, 7.778], [1.555, 2.691, 9.66], [-1.55, 2.682, 9.662], [-4.642, 2.683, 9.669], [1.571, 0.916, 10.192], [-0.009, 3.568, 10.222], [3.109, 3.572, 10.308], [1.757, 1.443, 12.254], [-0.43, 3.052, 12.267], [1.864, 4.247, 12.32], [4.002, 3.005, 12.314], [-1.321, 4.278, 14.344], [-3.665, 2.913, 14.351], [1.044, 2.91, 14.352], [-1.292, 1.634, 14.376], [1.8, 4.278, 16.527], [4.122, 2.935, 16.53], [-0.521, 2.947, 16.526], [1.799, 1.582, 16.523], [1.027, 2.933, 18.66], [-1.308, 4.28, 18.662], [-1.304, 1.594, 18.658], [-3.637, 2.933, 18.658], [1.802, 4.279, 20.802], [4.133, 2.934, 20.801], [-0.529, 2.934, 20.801], [1.801, 1.591, 20.803], [1.017, 2.938, 22.944], [-1.304, 4.278, 22.942], [-1.302, 1.581, 22.942], [-3.626, 2.94, 22.943]]}, "structure_relaxed_in_r2scan": {"lattice_angstrom": [[4.659, 2.69, 0.0], [-4.659, 2.69, 0.0], [3.437, -0.179, 39.932]], "species": ["Ru", "Ru", "Ru", "Ru", "Ru", "Ru", "Ru", "Ru", "Al", "Al", "Al", "N", "N", "N", "Al", "Al", "Al", "N", "N", "N", "Al", "Al", "Al", "N", "N", "N", "Al", "Al", "Al", "N", "N", "N", "Al", "Al", "Al", "N", "N", "N", "Al", "Al", "Al", "N", "N", "N", "Al", "Al", "Al", "N", "N", "N", "Al", "Al", "Al", "N", "N", "N", "Al", "Al", "Al", "N", "N", "N", "Ru", "Ru", "Ru", "Ru", "Ru", "Ru", "Ru", "Ru", "Ru", "Ru", "Ru", "Ru", "Ru", "Ru", "Ru", "Ru", "Ru", "Ru", "Ru", "Ru", "Ru", "Ru", "Ru", "Ru"], "cartesian_positions_angstrom": [[-3.994, 3.108, -14.888], [0.696, 3.103, -14.883], [-1.644, 4.468, -14.886], [-1.644, 1.802, -14.882], [2.235, 3.113, -12.808], [-2.417, 3.124, -12.794], [-0.097, 4.468, -12.796], [-0.094, 1.781, -12.772], [-0.0, 0.02, -10.298], [-1.53, 2.68, -10.3], [1.54, 2.683, -10.296], [0.002, 3.595, -9.662], [-3.096, 3.582, -9.67], [3.104, 3.585, -9.659], [0.001, 3.591, -7.763], [-3.101, 3.585, -7.766], [3.106, 3.586, -7.762], [1.553, 2.689, -7.17], [-4.656, 2.693, -7.168], [-1.55, 2.69, -7.168], [-1.552, 2.69, -5.271], [0.002, 0.001, -5.271], [1.553, 2.69, -5.272], [1.554, 0.898, -4.678], [-1.552, 0.896, -4.679], [0.0, 3.587, -4.679], [1.553, 0.897, -2.781], [-1.553, 0.897, -2.781], [0.0, 3.586, -2.781], [-1.553, 2.69, -2.193], [0.0, 0.0, -2.193], [1.553, 2.69, -2.193], [-1.553, 2.69, -0.294], [0.0, 0.0, -0.294], [1.553, 2.69, -0.294], [1.553, 0.897, 0.294], [-1.553, 0.897, 0.294], [0.0, 3.586, 0.294], [1.553, 0.897, 2.193], [-1.553, 0.897, 2.193], [0.0, 3.586, 2.193], [-1.553, 2.69, 2.781], [0.0, 0.0, 2.781], [1.553, 2.69, 2.781], [-1.551, 2.687, 4.683], [0.004, -0.004, 4.682], [1.555, 2.686, 4.683], [1.555, 0.893, 5.274], [-1.548, 0.892, 5.266], [0.002, 3.583, 5.272], [3.113, 3.578, 7.166], [0.003, 3.578, 7.175], [1.56, 0.892, 7.18], [1.562, 2.693, 7.755], [-1.549, 2.673, 7.756], [4.664, 2.681, 7.764], [1.565, 2.683, 9.665], [-1.545, 2.674, 9.665], [-4.643, 2.677, 9.668], [1.576, 0.906, 10.188], [-0.003, 3.559, 10.216], [3.117, 3.567, 10.278], [1.764, 1.476, 12.287], [-0.442, 3.043, 12.291], [1.842, 4.281, 12.338], [4.022, 3.006, 12.331], [-1.327, 4.287, 14.351], [-3.663, 2.936, 14.36], [1.029, 2.929, 14.357], [-1.301, 1.629, 14.373], [1.795, 4.288, 16.497], [4.124, 2.941, 16.501], [-0.53, 2.949, 16.501], [1.795, 1.599, 16.501], [1.012, 2.943, 18.647], [-1.32, 4.287, 18.645], [-1.321, 1.601, 18.644], [-3.651, 2.94, 18.642], [1.798, 4.287, 20.776], [4.128, 2.943, 20.775], [-0.531, 2.942, 20.774], [1.797, 1.597, 20.774], [1.002, 2.946, 22.923], [-1.319, 4.285, 22.919], [-1.319, 1.59, 22.923], [-3.644, 2.946, 22.924]]}}, {"contact_face": "(0001)", "contact_strains_percent": [1.3, 1.3], "area_angstrom2": 58.5, "formula": "Al63N63Ru72", "electron_barrier_eV": 3.03, "hole_barrier_eV": 2.58, "interface_energy_J_per_m2": 2.94, "rough_electron_barrier_at_the_opposite_face_eV": 3.3, "k_mesh": [4, 4, 1], "largest_force_eV_per_angstrom": 0.062, "relaxation_settled": true, "thickest_mixed_layer_angstrom": 0.0, "contact_atoms": 72, "contact_atoms_over_3.6_angstrom_from_the_semiconductors": 54, "structure_from_the_learned_potential": {"lattice_angstrom": [[6.212, 5.38, 0.0], [-7.765, 2.69, 0.0], [3.089, -1.178, 39.698]], "species": ["Ru", "Ru", "Ru", "Ru", "Ru", "Ru", "Ru", "Ru", "Ru", "Ru", "Ru", "Ru", "Ru", "Ru", "Ru", "Ru", "Ru", "Ru", "Al", "Al", "Al", "Al", "Al", "Al", "Al", "N", "N", "N", "N", "N", "N", "N", "Al", "Al", "Al", "Al", "Al", "Al", "Al", "N", "N", "N", "N", "N", "N", "N", "Al", "Al", "Al", "Al", "Al", "Al", "Al", "N", "N", "N", "N", "N", "N", "N", "Al", "Al", "Al", "Al", "Al", "Al", "Al", "N", "N", "N", "N", "N", "N", "N", "Al", "Al", "Al", "Al", "Al", "Al", "Al", "N", "N", "N", "N", "N", "N", "N", "Al", "Al", "Al", "Al", "Al", "Al", "Al", "N", "N", "N", "N", "N", "N", "N", "Al", "Al", "Al", "Al", "Al", "Al", "Al", "N", "N", "N", "N", "N", "N", "N", "Al", "Al", "Al", "Al", "Al", "Al", "Al", "N", "N", "N", "N", "N", "N", "N", "Al", "Al", "Al", "Al", "Al", "Al", "Al", "N", "N", "N", "N", "N", "N", "N", "Ru", "Ru", "Ru", "Ru", "Ru", "Ru", "Ru", "Ru", "Ru", "Ru", "Ru", "Ru", "Ru", "Ru", "Ru", "Ru", "Ru", "Ru", "Ru", "Ru", "Ru", "Ru", "Ru", "Ru", "Ru", "Ru", "Ru", "Ru", "Ru", "Ru", "Ru", "Ru", "Ru", "Ru", "Ru", "Ru", "Ru", "Ru", "Ru", "Ru", "Ru", "Ru", "Ru", "Ru", "Ru", "Ru", "Ru", "Ru", "Ru", "Ru", "Ru", "Ru", "Ru", "Ru"], "cartesian_positions_angstrom": [[0.009, 2.364, -14.819], [-5.145, 4.157, -14.816], [2.086, 4.176, -14.814], [-1.058, 7.735, -14.756], [1.556, 6.884, -14.76], [-2.533, 3.263, -14.761], [-0.494, 5.1, -14.754], [4.139, 5.925, -14.76], [-3.059, 5.927, -14.754], [1.575, 2.667, -12.8], [-5.681, 2.706, -12.702], [-0.523, 0.916, -12.699], [-0.972, 3.548, -12.699], [1.107, 5.362, -12.694], [3.612, 4.434, -12.695], [-3.625, 4.409, -12.692], [-3.086, 1.771, -12.673], [-1.532, 6.254, -12.578], [-0.005, 5.352, -10.307], [-3.127, 5.403, -10.31], [-7.736, 2.696, -10.304], [3.105, 5.41, -10.299], [-4.629, 2.675, -10.296], [-1.582, 2.671, -10.297], [1.551, 2.69, -10.261], [-1.552, 6.274, -9.722], [-0.024, 3.574, -9.668], [3.106, 3.61, -9.667], [-6.19, 3.573, -9.666], [-3.111, 3.603, -9.666], [1.544, 6.263, -9.663], [-1.538, 0.893, -9.663], [-1.553, 6.276, -7.768], [-0.009, 3.583, -7.752], [-6.205, 3.581, -7.752], [3.107, 3.596, -7.752], [-3.109, 3.591, -7.749], [1.552, 6.272, -7.748], [-1.549, 0.897, -7.748], [1.553, 2.69, -7.186], [-1.549, 8.063, -7.183], [-0.007, 5.378, -7.183], [-3.103, 5.386, -7.183], [-1.558, 2.689, -7.173], [-4.656, 2.686, -7.172], [3.107, 5.383, -7.171], [-4.657, 2.689, -5.265], [-3.104, 5.381, -5.269], [-1.553, 2.689, -5.265], [-0.002, 5.379, -5.269], [0.002, -0.002, -5.269], [1.554, 2.69, -5.27], [3.106, 5.38, -5.265], [-6.212, 3.586, -4.687], [3.106, 3.585, -4.686], [-3.106, 3.588, -4.684], [-1.553, 6.276, -4.684], [-1.552, 0.895, -4.685], [0.0, 3.586, -4.687], [1.551, 6.275, -4.685], [-6.212, 3.586, -2.781], [3.106, 3.586, -2.781], [-3.106, 3.586, -2.781], [-1.553, 6.276, -2.781], [-1.553, 0.897, -2.781], [0.0, 3.586, -2.781], [1.553, 6.276, -2.781], [-4.659, 2.69, -2.193], [-3.106, 5.38, -2.193], [-1.553, 2.69, -2.193], [0.0, 5.38, -2.193], [0.0, 0.0, -2.193], [1.553, 2.69, -2.193], [3.106, 5.38, -2.193], [-4.659, 2.69, -0.294], [-3.106, 5.38, -0.294], [-1.553, 2.69, -0.294], [0.0, 5.38, -0.294], [0.0, 0.0, -0.294], [1.553, 2.69, -0.294], [3.106, 5.38, -0.294], [-6.212, 3.586, 0.294], [3.106, 3.586, 0.294], [-3.106, 3.586, 0.294], [-1.553, 6.276, 0.294], [-1.553, 0.897, 0.294], [0.0, 3.586, 0.294], [1.553, 6.276, 0.294], [-6.212, 3.586, 2.193], [3.106, 3.586, 2.193], [-3.106, 3.586, 2.193], [-1.553, 6.276, 2.193], [-1.553, 0.897, 2.193], [0.0, 3.586, 2.193], [1.553, 6.276, 2.193], [-4.659, 2.69, 2.781], [-3.106, 5.38, 2.781], [-1.553, 2.69, 2.781], [0.0, 5.38, 2.781], [0.0, 0.0, 2.781], [1.553, 2.69, 2.781], [3.106, 5.38, 2.781], [-4.656, 2.69, 4.674], [-3.106, 5.379, 4.675], [-1.551, 2.689, 4.675], [0.001, 5.381, 4.675], [0.001, -0.002, 4.674], [1.553, 2.691, 4.674], [3.107, 5.379, 4.685], [-6.212, 3.586, 5.269], [3.106, 3.579, 5.279], [-3.103, 3.586, 5.28], [-1.554, 6.273, 5.28], [-1.547, 0.898, 5.279], [-0.001, 3.588, 5.28], [1.548, 6.279, 5.279], [-6.211, 3.586, 7.154], [-1.551, 6.272, 7.171], [-3.103, 3.59, 7.17], [-0.004, 3.587, 7.171], [1.552, 6.281, 7.173], [-1.547, 0.895, 7.174], [3.102, 3.582, 7.174], [3.106, 5.379, 7.728], [-4.663, 2.709, 7.775], [-7.745, 2.684, 7.776], [1.538, 2.674, 7.777], [-0.005, 5.375, 7.789], [-1.554, 2.696, 7.789], [-3.099, 5.377, 7.789], [3.108, 5.376, 9.622], [-4.652, 2.681, 9.662], [6.207, 5.378, 9.663], [1.557, 2.693, 9.665], [0.014, 5.388, 9.678], [-1.549, 2.673, 9.678], [-3.12, 5.384, 9.677], [1.58, 6.288, 10.151], [-1.552, 0.865, 10.152], [3.08, 3.598, 10.153], [0.009, 3.578, 10.309], [-3.114, 3.58, 10.308], [-1.55, 6.285, 10.31], [-6.209, 3.581, 10.366], [-0.555, 7.414, 12.162], [-4.609, 3.883, 12.167], [0.479, 2.146, 12.173], [1.979, 6.48, 12.206], [4.619, 5.798, 12.208], [2.707, 3.853, 12.209], [0.01, 4.65, 12.306], [-2.197, 3.038, 12.305], [-2.49, 5.748, 12.308], [-5.185, 2.398, 14.231], [0.007, 0.59, 14.232], [2.057, 2.379, 14.234], [-2.626, 1.486, 14.287], [1.568, 5.052, 14.288], [4.149, 4.211, 14.288], [-3.13, 4.215, 14.32], [-1.0, 5.971, 14.32], [-0.546, 3.252, 14.321], [0.513, 2.074, 16.424], [-2.089, 2.98, 16.451], [4.659, 5.684, 16.424], [-4.676, 3.89, 16.426], [2.057, 6.574, 16.424], [2.589, 3.876, 16.424], [-0.508, 7.476, 16.425], [0.008, 4.77, 16.45], [-2.59, 5.691, 16.451], [-0.002, 0.593, 18.545], [-2.597, 1.488, 18.548], [4.138, 4.189, 18.548], [-5.18, 2.39, 18.546], [1.555, 5.075, 18.547], [2.065, 2.388, 18.546], [-1.032, 5.977, 18.549], [-0.521, 3.276, 18.549], [-3.115, 4.186, 18.551], [0.519, 2.085, 20.673], [-2.071, 2.984, 20.67], [4.659, 5.681, 20.675], [-4.665, 3.882, 20.67], [2.065, 6.572, 20.67], [2.588, 3.885, 20.67], [-0.522, 7.468, 20.674], [0.001, 4.775, 20.669], [-2.588, 5.681, 20.67], [-0.0, 0.594, 22.804], [-2.6, 1.489, 22.794], [4.136, 4.196, 22.792], [-5.188, 2.377, 22.792], [1.551, 5.077, 22.793], [2.073, 2.399, 22.793], [-1.029, 5.965, 22.793], [-0.504, 3.28, 22.792], [-3.106, 4.182, 22.778]]}, "structure_relaxed_in_r2scan": {"lattice_angstrom": [[6.212, 5.38, 0.0], [-7.765, 2.69, 0.0], [3.078, -1.188, 39.781]], "species": ["Ru", "Ru", "Ru", "Ru", "Ru", "Ru", "Ru", "Ru", "Ru", "Ru", "Ru", "Ru", "Ru", "Ru", "Ru", "Ru", "Ru", "Ru", "Al", "Al", "Al", "Al", "Al", "Al", "Al", "N", "N", "N", "N", "N", "N", "N", "Al", "Al", "Al", "Al", "Al", "Al", "Al", "N", "N", "N", "N", "N", "N", "N", "Al", "Al", "Al", "Al", "Al", "Al", "Al", "N", "N", "N", "N", "N", "N", "N", "Al", "Al", "Al", "Al", "Al", "Al", "Al", "N", "N", "N", "N", "N", "N", "N", "Al", "Al", "Al", "Al", "Al", "Al", "Al", "N", "N", "N", "N", "N", "N", "N", "Al", "Al", "Al", "Al", "Al", "Al", "Al", "N", "N", "N", "N", "N", "N", "N", "Al", "Al", "Al", "Al", "Al", "Al", "Al", "N", "N", "N", "N", "N", "N", "N", "Al", "Al", "Al", "Al", "Al", "Al", "Al", "N", "N", "N", "N", "N", "N", "N", "Al", "Al", "Al", "Al", "Al", "Al", "Al", "N", "N", "N", "N", "N", "N", "N", "Ru", "Ru", "Ru", "Ru", "Ru", "Ru", "Ru", "Ru", "Ru", "Ru", "Ru", "Ru", "Ru", "Ru", "Ru", "Ru", "Ru", "Ru", "Ru", "Ru", "Ru", "Ru", "Ru", "Ru", "Ru", "Ru", "Ru", "Ru", "Ru", "Ru", "Ru", "Ru", "Ru", "Ru", "Ru", "Ru", "Ru", "Ru", "Ru", "Ru", "Ru", "Ru", "Ru", "Ru", "Ru", "Ru", "Ru", "Ru", "Ru", "Ru", "Ru", "Ru", "Ru", "Ru"], "cartesian_positions_angstrom": [[0.023, 2.387, -14.873], [-5.154, 4.167, -14.876], [2.1, 4.17, -14.869], [-1.034, 7.755, -14.839], [1.568, 6.881, -14.836], [-2.548, 3.285, -14.83], [-0.485, 5.097, -14.838], [4.154, 5.954, -14.833], [-3.069, 5.948, -14.836], [1.584, 2.676, -12.835], [-5.644, 2.699, -12.782], [-0.488, 0.904, -12.783], [-0.982, 3.556, -12.78], [1.097, 5.376, -12.778], [3.624, 4.472, -12.779], [-3.607, 4.464, -12.775], [-3.075, 1.788, -12.768], [-1.514, 6.283, -12.706], [0.002, 5.359, -10.302], [-3.126, 5.387, -10.305], [-7.749, 2.702, -10.303], [3.102, 5.396, -10.303], [-4.644, 2.684, -10.302], [-1.568, 2.675, -10.306], [1.553, 2.69, -10.277], [-1.554, 6.276, -9.71], [-0.014, 3.579, -9.661], [3.107, 3.601, -9.657], [-6.201, 3.58, -9.656], [-3.108, 3.591, -9.661], [1.549, 6.272, -9.66], [-1.549, 0.894, -9.659], [-1.553, 6.276, -7.779], [-0.008, 3.584, -7.762], [-6.207, 3.581, -7.76], [3.107, 3.593, -7.761], [-3.108, 3.586, -7.761], [1.553, 6.273, -7.76], [-1.552, 0.897, -7.76], [1.552, 2.69, -7.175], [-1.552, 8.064, -7.176], [-0.005, 5.38, -7.177], [-3.103, 5.382, -7.177], [-1.556, 2.688, -7.166], [-4.657, 2.687, -7.166], [3.106, 5.382, -7.165], [-4.658, 2.689, -5.269], [-3.104, 5.38, -5.274], [-1.554, 2.689, -5.269], [-0.002, 5.38, -5.274], [-0.0, -0.003, -5.273], [1.552, 2.689, -5.273], [3.106, 5.38, -5.269], [-6.213, 3.586, -4.681], [3.106, 3.585, -4.681], [-3.106, 3.588, -4.68], [-1.553, 6.276, -4.68], [-1.552, 0.896, -4.68], [-0.0, 3.587, -4.681], [1.551, 6.275, -4.68], [-6.212, 3.586, -2.781], [3.106, 3.586, -2.781], [-3.106, 3.586, -2.781], [-1.553, 6.276, -2.781], [-1.553, 0.897, -2.781], [0.0, 3.586, -2.781], [1.553, 6.276, -2.781], [-4.659, 2.69, -2.193], [-3.106, 5.38, -2.193], [-1.553, 2.69, -2.193], [0.0, 5.38, -2.193], [0.0, 0.0, -2.193], [1.553, 2.69, -2.193], [3.106, 5.38, -2.193], [-4.659, 2.69, -0.294], [-3.106, 5.38, -0.294], [-1.553, 2.69, -0.294], [0.0, 5.38, -0.294], [0.0, 0.0, -0.294], [1.553, 2.69, -0.294], [3.106, 5.38, -0.294], [-6.212, 3.586, 0.294], [3.106, 3.586, 0.294], [-3.106, 3.586, 0.294], [-1.553, 6.276, 0.294], [-1.553, 0.897, 0.294], [0.0, 3.586, 0.294], [1.553, 6.276, 0.294], [-6.212, 3.586, 2.193], [3.106, 3.586, 2.193], [-3.106, 3.586, 2.193], [-1.553, 6.276, 2.193], [-1.553, 0.897, 2.193], [0.0, 3.586, 2.193], [1.553, 6.276, 2.193], [-4.659, 2.69, 2.781], [-3.106, 5.38, 2.781], [-1.553, 2.69, 2.781], [0.0, 5.38, 2.781], [0.0, 0.0, 2.781], [1.553, 2.69, 2.781], [3.106, 5.38, 2.781], [-4.659, 2.69, 4.68], [-3.108, 5.378, 4.68], [-1.552, 2.689, 4.68], [-0.001, 5.38, 4.68], [-0.0, -0.001, 4.68], [1.552, 2.689, 4.68], [3.105, 5.379, 4.685], [-6.213, 3.586, 5.268], [3.104, 3.582, 5.272], [-3.105, 3.585, 5.273], [-1.556, 6.274, 5.273], [-1.55, 0.897, 5.272], [-0.001, 3.588, 5.272], [1.549, 6.278, 5.272], [-6.213, 3.585, 7.166], [-1.557, 6.272, 7.172], [-3.104, 3.584, 7.172], [-0.002, 3.588, 7.171], [1.552, 6.281, 7.173], [-1.55, 0.892, 7.173], [3.099, 3.583, 7.173], [3.104, 5.379, 7.735], [-4.66, 2.7, 7.762], [-7.757, 2.683, 7.76], [1.541, 2.682, 7.761], [-0.004, 5.381, 7.768], [-1.55, 2.69, 7.768], [-3.11, 5.374, 7.768], [3.104, 5.38, 9.642], [-4.654, 2.693, 9.668], [6.21, 5.371, 9.665], [1.545, 2.694, 9.667], [0.006, 5.392, 9.669], [-1.544, 2.676, 9.668], [-3.126, 5.378, 9.669], [1.574, 6.296, 10.183], [-1.549, 0.864, 10.179], [3.073, 3.599, 10.18], [0.006, 3.596, 10.274], [-3.1, 3.575, 10.271], [-1.568, 6.274, 10.266], [-6.215, 3.586, 10.276], [-0.511, 7.444, 12.283], [-4.615, 3.905, 12.286], [0.489, 2.13, 12.282], [1.992, 6.51, 12.265], [4.65, 5.77, 12.259], [2.686, 3.866, 12.263], [0.016, 4.665, 12.33], [-2.18, 3.043, 12.32], [-2.456, 5.745, 12.323], [-5.162, 2.41, 14.303], [0.017, 0.597, 14.305], [2.073, 2.4, 14.303], [-2.592, 1.49, 14.318], [1.579, 5.075, 14.323], [4.16, 4.196, 14.32], [-3.106, 4.215, 14.344], [-0.998, 5.984, 14.347], [-0.529, 3.27, 14.346], [0.507, 2.084, 16.44], [-2.094, 2.981, 16.445], [4.649, 5.678, 16.439], [-4.67, 3.892, 16.438], [2.067, 6.57, 16.435], [2.586, 3.888, 16.439], [-0.514, 7.478, 16.443], [0.007, 4.779, 16.448], [-2.592, 5.692, 16.452], [0.015, 0.602, 18.578], [-2.575, 1.497, 18.58], [4.157, 4.186, 18.583], [-5.161, 2.399, 18.578], [1.569, 5.087, 18.581], [2.085, 2.396, 18.579], [-1.018, 5.983, 18.574], [-0.501, 3.29, 18.575], [-3.09, 4.19, 18.58], [0.508, 2.09, 20.687], [-2.078, 2.988, 20.685], [4.654, 5.68, 20.688], [-4.666, 3.885, 20.685], [2.061, 6.572, 20.687], [2.586, 3.886, 20.684], [-0.526, 7.472, 20.69], [-0.002, 4.778, 20.683], [-2.588, 5.68, 20.688], [0.011, 0.6, 22.833], [-2.587, 1.495, 22.822], [4.153, 4.191, 22.825], [-5.168, 2.394, 22.825], [1.561, 5.084, 22.825], [2.084, 2.405, 22.825], [-1.016, 5.971, 22.827], [-0.503, 3.285, 22.825], [-3.094, 4.189, 22.815]]}}], "run_times": ["structure search with the learned potential PET-MAD, 2 runs (86 to 198 atoms): 841 to 1,549 s each on 16 vCPUs (AMD EPYC).", "r²SCAN relaxation in our DFT code, 2 runs (86 to 198 atoms): 218 to 337 s each on 16 vCPUs (AMD EPYC).", "r²SCAN single point in our DFT code (86 atoms): 377 s on 16 vCPUs (AMD EPYC).", "r²SCAN single point in our DFT code (198 atoms): 217 s on 16 vCPUs (AMD EPYC)."]}